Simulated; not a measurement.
{"formula": "Sr3In2O6", "space_group": "I4/mmm", "property": "electric field gradients and quadrupole couplings", "method": {"name": "r²SCAN", "program": "dft", "known_error": "In our tests on 74 crystals, 83 quadrupole couplings of various elements lay typically 10% from the measured ones, and within 25% four times in five, though small ones can be far off."}, "notes": ["The gradients are for atoms at rest. Vzz is the tensor's principal value of largest size. A coupling is the size of eQVzz/h, for the isotope's tabulated quadrupole moment Q (Stone, IAEA, INDC(NDS)-0833, 2021). A site's number counts its element's sites in the structure's order.", "Spin–orbit coupling is left out, which can move the gradients at and beside In. In our tests it moved some heavy elements' by next to nothing, and Bi's in Bi₂Se₃ by over half.", "The remaining notes are on the crystal's structure and ground state.", "The gap of an oxide of Zn, Cd, In or tetravalent Sn in r²SCAN is often half the real one."], "values": {"sites": {"Sr1": {"Vzz_1e21_V_per_m2": -3.97, "asymmetry": 0.0, "isotope": "87Sr", "quadrupole_coupling_size_MHz": 29.2, "highest_NQR_line_MHz": 4.87}, "Sr2": {"Vzz_1e21_V_per_m2": -8.53, "asymmetry": 0.0, "isotope": "87Sr", "quadrupole_coupling_size_MHz": 62.9, "highest_NQR_line_MHz": 10.5}, "In": {"Vzz_1e21_V_per_m2": 6.31, "asymmetry": 0.0, "Vzz_axis": "along c (towards a neighbouring O)", "isotope": "115In", "quadrupole_coupling_size_MHz": 118, "highest_NQR_line_MHz": 19.6}, "O1": {"Vzz_1e21_V_per_m2": 2.36, "asymmetry": 0.0, "isotope": "17O", "quadrupole_coupling_size_MHz": 1.46, "highest_NQR_line_MHz": 0.438}, "O2": {"Vzz_1e21_V_per_m2": 7.9, "asymmetry": 0.46, "isotope": "17O", "quadrupole_coupling_size_MHz": 4.89, "highest_NQR_line_MHz": 1.41}}}, "structure": {"cell": {"a": 4.12, "c": 20.378}, "sites": [["Sr", "2a", 0, 0, 0], ["Sr", "4e", 0, 0, 0.1828], ["In", "4e", 0, 0, 0.3997], ["O", "4e", 0, 0, 0.2984], ["O", "8g", 0, 0.5, 0.0806]], "relaxed_in": "r²SCAN", "starting_structure": "a calculated one from the Open Quantum Materials Database"}, "ground_state": {"method": "r²SCAN", "program": "dft", "energy_above_hull_meV_per_atom": 81, "magnetic_order": "none"}, "notes_on_the_results": {"notes": ["By Löwdin's projections, In's p orbital along the axis of Vzz holds 0.42 electrons, and the two across it 0.43 each on average. These counts move charge from anions to cations, so they compare only between sites with like neighbours, and to about 0.03 electron. In our tests an imbalance of under 0.2 electron followed the gradient poorly."]}, "run_times": {"this_property": ["r²SCAN single point with electric field gradients (11 atoms, 243 k-points): 6 s on 4 vCPUs (AMD EPYC).", "r²SCAN single point (11 atoms, 243 k-points): 10 s on 4 vCPUs (AMD EPYC).", "Together these used 64 vCPU-seconds."]}}